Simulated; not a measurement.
{"formula": "PrNdZn2Sb2O2", "space_group": "P4mm", "property": "band gap", "method": {"name": "HSE06, without phonons or spin–orbit coupling", "program": "our DFT code", "known_error": "We have no test on a narrow gap among heavy atoms with 4f electrons in the core, and in our tests on 56 compounds of Tl, Pb or Bi, HSE06 without spin–orbit coupling missed the measured gap by 0.5 eV on average, and was usually too wide."}, "notes": ["Real 4f levels can lie within the gap, and absorb light below it.", "Coordinates of k are in the reciprocal axes of the conventional cell.", "The remaining notes are on the crystal's structure and ground state.", "Pr and Nd are calculated as trivalent, with their 4f electrons held in the core, so those moments and levels are left out. Their PAW files are pslibrary's, regenerated with an added f projector that was set by agreement with VASP.", "Pr's filled 4f level can really lie above the anions' bands, and narrow the gap greatly. Pr₂O₃'s measured optical gap is 3.9 eV (quoted by Boust et al., arXiv:2110.00400), while in our test HSE06 gave 5.3 with Pr's 4f shell frozen.", "The ground state's band edges weren't searched for again with spin–orbit coupling, so its gap with that may be too wide. The ground state's two gaps alone don't show whether spin–orbit coupling has inverted the bands.", "The ground state's values with spin–orbit coupling are our DFT code's without it, plus the changes that VASP finds in r²SCAN, since our DFT code can't add it with our PAW files that hold 4f electrons in the core."], "caution": "Some of these results are doubtful; see the notes after them.", "structure": {"cell": {"a": 4.185, "c": 9.591}, "sites": [["Pr", "1a", 0, 0, 0], ["Nd", "1b", 0.5, 0.5, 0.236], ["Zn", "2c", 0.5, 0, 0.6184], ["Sb", "1a", 0, 0, 0.4387], ["Sb", "1b", 0.5, 0.5, 0.7986], ["O", "2c", 0.5, 0, 0.1205]], "relaxed_in": "r²SCAN", "starting_structure": "a calculated one from the Open Quantum Materials Database"}, "values": {"band_gap_eV": 0.78, "gap_type": "direct", "valence_top_at": "Γ", "conduction_bottom_at": "Γ", "least_direct_gap_eV": 0.78, "band_gap_with_spin_orbit_eV": null}, "ground_state": {"method": "r²SCAN", "program": "our DFT code", "energy_above_hull_meV_per_atom": 0, "band_gap_eV": 0.42, "band_gap_with_spin_orbit_eV": 0.18, "magnetic_order_without_4f_moments": "none"}, "notes_on_the_results": {"notes": ["The valence bands are as high at a point near k = (0.14, 0, 0), to within 0.01 eV.", "The gap with spin–orbit coupling isn't calculated, since our PAW files with 4f electrons in the core are only scalar-relativistic. The change that VASP finds in the ground state's gap can't stand in for it, since that gap is closed or may be inverted.", "Spin–orbit coupling, which is left out, may narrow this gap, or close or invert one so narrow."]}, "run_times": {"this_property": ["Our DFT code, HSE06 single point with band energies, 2 runs (8 atoms, 147 k-points): 2.6 min (bands at 4 k-points) and 2.8 min (bands at 1 k-point) on 16 vCPUs (Intel Xeon)."]}}